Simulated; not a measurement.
{"material": "amorphous Ti₀.₇Si₀.₃O₁.₂₂N₀.₅₂ on GaN", "family": "amorphous insulators on GaN and silicon carbide", "design": {"channel": "GaN", "host": "Ti", "guest": "Si", "share": 0.3, "nitrogen": 0.3}, "what": "one periodic stack of amorphous Ti₀.₇Si₀.₃O₁.₂₂N₀.₅₂ and GaN(0001), with two interfaces", "formula": "Ga120Ti30H18N144O59Si13", "method": "Quenched from the melt with the learned potential PET-MAD, and partly relaxed in r²SCAN with the channel's inner planes held. The barriers use this stack's line-up, HSE06 edges for the channel, and dielectric-dependent PBE0 edges for the vibrating glass. The channel is two mirrored halves, whose backs are capped with hydrogen and face each other across a gap.", "check_against_measurements": {"summary": "Barriers for holes were compared with 18 photoemission values from three groups, mostly of simple oxides on GaN. A change of insulator within one group's values was 0.63 eV off, against 1.03 eV for predicting no change, but among the metal oxides alone it was hardly better than predicting no change. Barriers for electrons failed the same check (1.6 eV off, no better than no change), and oxynitrides, the interface's own dipole and the other properties are unchecked.", "properties": {"barrier for holes": {"bar": "missed, with an error in a change of 0.63 eV, where 0.5 was allowed and predicting no change gives 1.03", "least_change_taken_as_resolved": "0.65 eV"}}, "failed": {"barrier for electrons": "an error in a change of 1.63 eV, against a bar of 0.50 and 1.60 for predicting no change"}}, "known_limit": "Against 12 measured cases on GaN and SiC, ten of this method's conduction edges were within about 0.8 eV, as often high as low. MgO's was about 3 eV too low, and that of an oxide of Al and Ti 1.5 eV too high. So a change in the barrier for electrons between insulators was no better than predicting none.", "caveats": ["By our own rule, a cell is partly crystallised if its cations' strongest Bragg peak is over half a perfect crystal's. Glassy ones have 0.15 to 0.4 of it, and some lie between.", "The hybrid's gaps of these glasses can miss those of real films by about 2 eV either way. Silica's is 9.9 eV against a measured 8.9 (Afanas'ev and Stesmans, 2000), and MgO's barriers on GaN are 2.3 eV for holes and 0.1 for electrons, against a measured 1.2 and 2.8 (Supardan and colleagues, 2019)."], "against_photoemission": "This very pair wasn't compared. In the check's TiO₂ on GaN, the insulator's conduction edge over the channel's valence edge is 0.53 eV above one group's measured value, and the barrier for holes is 0.34 eV above one group's measured value. Nitrogen moves the valence edge, and this design may miss by another amount.", "quench_ps": 13.8, "partly_crystallised": false, "strongest_bragg_peak_of_the_cations": 0.224, "barriers_ev": {"electrons": 0.448, "holes": 0.307}, "r2scan_gap_at_one_k_point_ev": 1.58, "largest_force_left_ev_angstrom": 0.029, "structure_from_learned_potential": {"lattice_angstrom": [[9.567, 5.524, 0.0], [-9.567, 5.524, 0.0], [0.0, 0.0, 45.692]], "sites_fractional": [["Ga", 0.9984, 0.5036, 0.6135], ["Ga", 0.1737, 0.8411, 0.6141], ["Ga", 0.0029, 0.0059, 0.6125], ["Ga", 0.1791, 0.3385, 0.6134], ["Ga", 0.3332, 0.6706, 0.6139], ["Ga", 0.3346, 0.1666, 0.6122], ["Ga", 0.5055, 0.5089, 0.6137], ["Ga", 0.6755, 0.8391, 0.6167], ["Ga", 0.5084, 0.0051, 0.6151], ["Ga", 0.6663, 0.3397, 0.6146], ["Ga", 0.8363, 0.6716, 0.612], ["Ga", 0.8395, 0.1743, 0.6135], ["N", 0.1662, 0.6708, 0.6002], ["N", 0.3419, 0.0042, 0.5993], ["N", 0.1702, 0.1687, 0.5986], ["N", 0.3402, 0.5093, 0.5994], ["N", 0.5059, 0.8366, 0.6016], ["N", 0.4995, 0.3372, 0.6002], ["N", 0.672, 0.6762, 0.5995], ["N", 0.8342, 0.0051, 0.5996], ["N", 0.672, 0.1751, 0.6006], ["N", 0.8308, 0.5017, 0.5989], ["N", 0.0068, 0.8402, 0.6], ["N", 0.0093, 0.3396, 0.6011], ["Ga", 0.1667, 0.6673, 0.5574], ["Ga", 0.3347, 0.0003, 0.557], ["Ga", 0.167, 0.1669, 0.5565], ["Ga", 0.3347, 0.5016, 0.5571], ["Ga", 0.5014, 0.8338, 0.5582], ["Ga", 0.5003, 0.3342, 0.5573], ["Ga", 0.6672, 0.6685, 0.5572], ["Ga", 0.8324, 0.9998, 0.5572], ["Ga", 0.667, 0.1678, 0.5576], ["Ga", 0.8325, 0.4997, 0.5568], ["Ga", 0.0014, 0.8344, 0.5571], ["Ga", 0.0015, 0.3341, 0.5576], ["N", 0.0, 0.5, 0.5432], ["N", 0.1667, 0.8333, 0.5432], ["N", 0.0, 0.0, 0.5432], ["N", 0.1667, 0.3333, 0.5432], ["N", 0.3333, 0.6667, 0.5432], ["N", 0.3333, 0.1667, 0.5432], ["N", 0.5, 0.5, 0.5432], ["N", 0.6667, 0.8333, 0.5432], ["N", 0.5, 0.0, 0.5432], ["N", 0.6667, 0.3333, 0.5432], ["N", 0.8333, 0.6667, 0.5432], ["N", 0.8333, 0.1667, 0.5432], ["Ga", 0.0, 0.5, 0.5004], ["Ga", 0.1667, 0.8333, 0.5004], ["Ga", 0.0, 0.0, 0.5004], ["Ga", 0.1667, 0.3333, 0.5004], ["Ga", 0.3333, 0.6667, 0.5004], ["Ga", 0.3333, 0.1667, 0.5004], ["Ga", 0.5, 0.5, 0.5004], ["Ga", 0.6667, 0.8333, 0.5004], ["Ga", 0.5, 0.0, 0.5004], ["Ga", 0.6667, 0.3333, 0.5004], ["Ga", 0.8333, 0.6667, 0.5004], ["Ga", 0.8333, 0.1667, 0.5004], ["N", 0.1667, 0.6667, 0.4864], ["N", 0.3333, 1.0, 0.4864], ["N", 0.1667, 0.1667, 0.4864], ["N", 0.3333, 0.5, 0.4864], ["N", 0.5, 0.8333, 0.4864], ["N", 0.5, 0.3333, 0.4864], ["N", 0.6667, 0.6667, 0.4864], ["N", 0.8333, 1.0, 0.4864], ["N", 0.6667, 0.1667, 0.4864], ["N", 0.8333, 0.5, 0.4864], ["N", 0.0, 0.8333, 0.4864], ["N", 1.0, 0.3333, 0.4864], ["Ga", 0.1667, 0.6667, 0.4435], ["Ga", 0.3333, 1.0, 0.4435], ["Ga", 0.1667, 0.1667, 0.4435], ["Ga", 0.3333, 0.5, 0.4435], ["Ga", 0.5, 0.8333, 0.4435], ["Ga", 0.5, 0.3333, 0.4435], ["Ga", 0.6667, 0.6667, 0.4435], ["Ga", 0.8333, 1.0, 0.4435], ["Ga", 0.6667, 0.1667, 0.4435], ["Ga", 0.8333, 0.5, 0.4435], ["Ga", 0.0, 0.8333, 0.4435], ["Ga", 1.0, 0.3333, 0.4435], ["N", 0.0, 0.5, 0.4295], ["N", 0.1667, 0.8333, 0.4295], ["N", 0.0, 0.0, 0.4295], ["N", 0.1667, 0.3333, 0.4295], ["N", 0.3333, 0.6667, 0.4295], ["N", 0.3333, 0.1667, 0.4295], ["N", 0.5, 0.5, 0.4295], ["N", 0.6667, 0.8333, 0.4295], ["N", 0.5, 0.0, 0.4295], ["N", 0.6667, 0.3333, 0.4295], ["N", 0.8333, 0.6667, 0.4295], ["N", 0.8333, 0.1667, 0.4295], ["Ga", 0.0, 0.5, 0.3867], ["Ga", 0.1667, 0.8333, 0.3867], ["Ga", 0.0, 0.0, 0.3867], ["Ga", 0.1667, 0.3333, 0.3867], ["Ga", 0.3333, 0.6667, 0.3867], ["Ga", 0.3333, 0.1667, 0.3867], ["Ga", 0.5, 0.5, 0.3867], ["Ga", 0.6667, 0.8333, 0.3867], ["Ga", 0.5, 0.0, 0.3867], ["Ga", 0.6667, 0.3333, 0.3867], ["Ga", 0.8333, 0.6667, 0.3867], ["Ga", 0.8333, 0.1667, 0.3867], ["N", 0.1667, 0.6667, 0.3727], ["N", 0.3333, 1.0, 0.3727], ["N", 0.1667, 0.1667, 0.3727], ["N", 0.3333, 0.5, 0.3727], ["N", 0.5, 0.8333, 0.3727], ["N", 0.5, 0.3333, 0.3727], ["N", 0.6667, 0.6667, 0.3727], ["N", 0.8333, 1.0, 0.3727], ["N", 0.6667, 0.1667, 0.3727], ["N", 0.8333, 0.5, 0.3727], ["N", 0.0, 0.8333, 0.3727], ["N", 1.0, 0.3333, 0.3727], ["H", 0.3333, 1.0, 0.3504], ["H", 0.1667, 0.1667, 0.3504], ["H", 0.3333, 0.5, 0.3504], ["H", 0.5, 0.8333, 0.3504], ["H", 0.6667, 0.6667, 0.3504], ["H", 0.6667, 0.1667, 0.3504], ["H", 0.8333, 0.5, 0.3504], ["H", 0.0, 0.8333, 0.3504], ["H", 1.0, 0.3333, 0.3504], ["Ga", 0.9956, 0.5018, 0.0025], ["Ga", 0.1597, 0.8331, 0.0003], ["Ga", 0.9906, 0.9936, 0.9986], ["Ga", 0.1676, 0.3344, 0.9999], ["Ga", 0.3276, 0.666, 0.0015], ["Ga", 0.3288, 0.1627, 0.0014], ["Ga", 0.4968, 0.4962, 0.0006], ["Ga", 0.6598, 0.8305, 0.0016], ["Ga", 0.4956, 0.9997, 0.9994], ["Ga", 0.663, 0.3292, 0.9999], ["Ga", 0.8249, 0.6616, 0.9997], ["Ga", 0.8274, 0.1618, 0.9996], ["N", 0.1637, 0.6693, 0.0153], ["N", 0.3282, 0.9971, 0.0143], ["N", 0.1594, 0.1625, 0.0131], ["N", 0.3318, 0.5004, 0.0145], ["N", 0.4934, 0.8335, 0.014], ["N", 0.496, 0.3277, 0.0149], ["N", 0.6612, 0.664, 0.0143], ["N", 0.8295, 0.9995, 0.0148], ["N", 0.6642, 0.1641, 0.014], ["N", 0.8265, 0.4974, 0.0148], ["N", 0.9915, 0.8283, 0.0139], ["N", 0.9973, 0.3312, 0.012], ["Ga", 0.1669, 0.6678, 0.0575], ["Ga", 0.333, 0.9996, 0.057], ["Ga", 0.1653, 0.1657, 0.0564], ["Ga", 0.3337, 0.5002, 0.0571], ["Ga", 0.4992, 0.8338, 0.0569], ["Ga", 0.4999, 0.3326, 0.0571], ["Ga", 0.6663, 0.6662, 0.0569], ["Ga", 0.8335, 0.0003, 0.057], ["Ga", 0.6665, 0.1665, 0.0567], ["Ga", 0.8319, 0.4999, 0.0571], ["Ga", 0.9987, 0.8326, 0.0566], ["Ga", 0.9996, 0.3325, 0.0564], ["N", 0.0, 0.5, 0.0708], ["N", 0.1667, 0.8333, 0.0708], ["N", 0.0, 0.0, 0.0708], ["N", 0.1667, 0.3333, 0.0708], ["N", 0.3333, 0.6667, 0.0708], ["N", 0.3333, 0.1667, 0.0708], ["N", 0.5, 0.5, 0.0708], ["N", 0.6667, 0.8333, 0.0708], ["N", 0.5, 0.0, 0.0708], ["N", 0.6667, 0.3333, 0.0708], ["N", 0.8333, 0.6667, 0.0708], ["N", 0.8333, 0.1667, 0.0708], ["Ga", 0.0, 0.5, 0.1137], ["Ga", 0.1667, 0.8333, 0.1137], ["Ga", 0.0, 0.0, 0.1137], ["Ga", 0.1667, 0.3333, 0.1137], ["Ga", 0.3333, 0.6667, 0.1137], ["Ga", 0.3333, 0.1667, 0.1137], ["Ga", 0.5, 0.5, 0.1137], ["Ga", 0.6667, 0.8333, 0.1137], ["Ga", 0.5, 0.0, 0.1137], ["Ga", 0.6667, 0.3333, 0.1137], ["Ga", 0.8333, 0.6667, 0.1137], ["Ga", 0.8333, 0.1667, 0.1137], ["N", 0.1667, 0.6667, 0.1277], ["N", 0.3333, 1.0, 0.1277], ["N", 0.1667, 0.1667, 0.1277], ["N", 0.3333, 0.5, 0.1277], ["N", 0.5, 0.8333, 0.1277], ["N", 0.5, 0.3333, 0.1277], ["N", 0.6667, 0.6667, 0.1277], ["N", 0.8333, 1.0, 0.1277], ["N", 0.6667, 0.1667, 0.1277], ["N", 0.8333, 0.5, 0.1277], ["N", 0.0, 0.8333, 0.1277], ["N", 1.0, 0.3333, 0.1277], ["Ga", 0.1667, 0.6667, 0.1705], ["Ga", 0.3333, 1.0, 0.1705], ["Ga", 0.1667, 0.1667, 0.1705], ["Ga", 0.3333, 0.5, 0.1705], ["Ga", 0.5, 0.8333, 0.1705], ["Ga", 0.5, 0.3333, 0.1705], ["Ga", 0.6667, 0.6667, 0.1705], ["Ga", 0.8333, 1.0, 0.1705], ["Ga", 0.6667, 0.1667, 0.1705], ["Ga", 0.8333, 0.5, 0.1705], ["Ga", 0.0, 0.8333, 0.1705], ["Ga", 1.0, 0.3333, 0.1705], ["N", 0.0, 0.5, 0.1845], ["N", 0.1667, 0.8333, 0.1845], ["N", 0.0, 0.0, 0.1845], ["N", 0.1667, 0.3333, 0.1845], ["N", 0.3333, 0.6667, 0.1845], ["N", 0.3333, 0.1667, 0.1845], ["N", 0.5, 0.5, 0.1845], ["N", 0.6667, 0.8333, 0.1845], ["N", 0.5, 0.0, 0.1845], ["N", 0.6667, 0.3333, 0.1845], ["N", 0.8333, 0.6667, 0.1845], ["N", 0.8333, 0.1667, 0.1845], ["Ga", 0.0, 0.5, 0.2274], ["Ga", 0.1667, 0.8333, 0.2274], ["Ga", 0.0, 0.0, 0.2274], ["Ga", 0.1667, 0.3333, 0.2274], ["Ga", 0.3333, 0.6667, 0.2274], ["Ga", 0.3333, 0.1667, 0.2274], ["Ga", 0.5, 0.5, 0.2274], ["Ga", 0.6667, 0.8333, 0.2274], ["Ga", 0.5, 0.0, 0.2274], ["Ga", 0.6667, 0.3333, 0.2274], ["Ga", 0.8333, 0.6667, 0.2274], ["Ga", 0.8333, 0.1667, 0.2274], ["N", 0.1667, 0.6667, 0.2414], ["N", 0.3333, 1.0, 0.2414], ["N", 0.1667, 0.1667, 0.2414], ["N", 0.3333, 0.5, 0.2414], ["N", 0.5, 0.8333, 0.2414], ["N", 0.5, 0.3333, 0.2414], ["N", 0.6667, 0.6667, 0.2414], ["N", 0.8333, 1.0, 0.2414], ["N", 0.6667, 0.1667, 0.2414], ["N", 0.8333, 0.5, 0.2414], ["N", 0.0, 0.8333, 0.2414], ["N", 1.0, 0.3333, 0.2414], ["H", 0.3333, 1.0, 0.2637], ["H", 0.1667, 0.1667, 0.2637], ["H", 0.3333, 0.5, 0.2637], ["H", 0.5, 0.8333, 0.2637], ["H", 0.6667, 0.6667, 0.2637], ["H", 0.6667, 0.1667, 0.2637], ["H", 0.8333, 0.5, 0.2637], ["H", 0.0, 0.8333, 0.2637], ["H", 1.0, 0.3333, 0.2637], ["Si", 0.6594, 0.4843, 0.9468], ["Si", 0.0547, 0.9483, 0.87], ["O", 0.6429, 0.2383, 0.8556], ["O", 0.2221, 0.8795, 0.6537], ["O", 0.8606, 0.3829, 0.901], ["N", 0.581, 0.5385, 0.7664], ["N", 0.4087, 0.9609, 0.8613], ["O", 0.2551, 0.3483, 0.6496], ["O", 0.6576, 0.8489, 0.9622], ["O", 0.6442, 0.3486, 0.75], ["Ti", 0.5389, 0.8181, 0.8221], ["Ti", 0.9957, 0.8391, 0.9372], ["O", 0.8783, 0.944, 0.7098], ["Ti", 0.8944, 0.2648, 0.8763], ["N", 0.2384, 0.8742, 0.7936], ["O", 0.0561, 0.0982, 0.7486], ["Ti", 0.134, 0.6668, 0.9399], ["O", 0.24, 0.4313, 0.8493], ["O", 0.6444, 0.3397, 0.6563], ["O", 0.5664, 0.7911, 0.7729], ["O", 0.3908, 0.2307, 0.7603], ["Si", 0.4864, 0.3366, 0.8979], ["O", 0.0531, 0.6349, 0.8157], ["N", 0.9417, 0.958, 0.9581], ["O", 0.044, 0.406, 0.7473], ["O", 0.5774, 0.3558, 0.8061], ["N", 0.3368, 0.7219, 0.8157], ["Ti", 0.7476, 0.5558, 0.7398], ["N", 0.6293, 0.997, 0.8093], ["O", 0.0463, 0.2607, 0.8917], ["N", 0.4899, 0.0413, 0.9583], ["Ti", 0.9099, 0.5951, 0.6771], ["O", 0.8575, 0.6854, 0.6519], ["O", 0.4862, 0.9799, 0.7561], ["O", 0.1761, 0.7421, 0.747], ["N", 0.709, 0.863, 0.6601], ["O", 0.6558, 0.1011, 0.899], ["Si", 0.537, 0.1091, 0.8777], ["N", 0.3208, 0.6238, 0.7561], ["N", 0.6772, 0.3429, 0.9578], ["O", 0.3163, 0.8499, 0.9166], ["Ti", 0.8656, 0.0366, 0.6747], ["O", 0.9892, 0.4171, 0.8532], ["O", 0.5661, 0.5353, 0.652], ["N", 0.8347, 0.555, 0.8544], ["O", 0.8371, 0.1776, 0.6549], ["Ti", 0.1816, 0.5571, 0.8362], ["O", 0.4356, 0.3457, 0.691], ["O", 0.1064, 0.6729, 0.6913], ["Ti", 0.3793, 0.792, 0.8843], ["O", 0.7769, 0.1959, 0.7633], ["O", 0.534, 0.1572, 0.7033], ["N", 0.3388, 0.3404, 0.9101], ["Ti", 0.3661, 0.0039, 0.6749], ["N", 0.7156, 0.5406, 0.6982], ["O", 0.8877, 0.8919, 0.8663], ["Ti", 0.3387, 0.0093, 0.9358], ["O", 0.0886, 0.9482, 0.9055], ["Ti", 0.0432, 0.732, 0.777], ["Si", 0.3414, 0.3222, 0.9476], ["Si", 0.9479, 0.6889, 0.8319], ["O", 0.1509, 0.5338, 0.9161], ["O", 0.4968, 0.3691, 0.8631], ["Si", 0.2899, 0.2596, 0.6716], ["O", 0.0004, 0.6738, 0.9137], ["O", 0.299, 0.6548, 0.9609], ["N", 0.4988, 0.4619, 0.9597], ["Ti", 0.2232, 0.1977, 0.7341], ["O", 0.6526, 0.7362, 0.8218], ["N", 0.2758, 0.018, 0.7171], ["Ti", 0.7547, 0.9381, 0.8743], ["Ti", 0.5621, 0.8764, 0.6845], ["N", 0.472, 0.173, 0.9062], ["O", 0.3267, 0.1501, 0.654], ["O", 0.7935, 0.6371, 0.9576], ["N", 0.1522, 0.8553, 0.958], ["N", 0.5704, 0.7229, 0.7082], ["Ti", 0.6511, 0.396, 0.8424], ["Si", 0.5382, 0.3686, 0.7724], ["O", 0.271, 0.3801, 0.7405], ["Ti", 0.8622, 0.3653, 0.744], ["Si", 0.9219, 0.93, 0.7446], ["Ti", 0.6988, 0.1819, 0.6815], ["O", 0.9955, 0.0396, 0.6516], ["O", 0.2216, 0.357, 0.9595], ["Ti", 0.6794, 0.0096, 0.7723], ["O", 0.7844, 0.7455, 0.7417], ["N", 0.9053, 0.5594, 0.7541], ["Si", 0.25, 0.668, 0.6847], ["O", 0.787, 0.9601, 0.9128], ["O", 0.1695, 0.1874, 0.6962], ["Ti", 0.6491, 0.1798, 0.9379], ["N", 0.6988, 0.0364, 0.7012], ["O", 0.3158, 0.1695, 0.959], ["N", 0.5287, 0.0189, 0.6569], ["N", 0.8825, 0.7236, 0.8012], ["Ti", 0.1234, 0.8261, 0.7176], ["O", 0.3146, 0.6641, 0.6537], ["O", 0.0345, 0.8689, 0.7517], ["O", 0.9539, 0.4988, 0.6521], ["Ti", 0.4455, 0.1076, 0.7374], ["Ti", 0.7377, 0.7432, 0.6931], ["Ti", 0.3057, 0.5449, 0.9308], ["Si", 0.7979, 0.9735, 0.9479], ["Ti", 0.7308, 0.7404, 0.7877], ["O", 0.0106, 0.5478, 0.9639], ["Ti", 0.3379, 0.802, 0.7731], ["O", 0.6326, 0.4649, 0.9114], ["O", 0.8282, 0.9408, 0.7724], ["O", 0.2252, 0.5304, 0.7024], ["Ti", 0.253, 0.8434, 0.8336], ["Ti", 0.4937, 0.6436, 0.7466], ["O", 0.8253, 0.1018, 0.856], ["Si", 0.2039, 0.4833, 0.7366], ["O", 0.822, 0.3413, 0.7053], ["O", 0.7968, 0.1245, 0.9574], ["N", 0.2025, 0.6737, 0.8666], ["O", 0.154, 0.1143, 0.8611], ["Si", 0.5872, 0.4334, 0.674], ["O", 0.5629, 0.8326, 0.8643], ["O", 0.9572, 0.7684, 0.7004], ["N", 0.0782, 0.8318, 0.8501], ["Ti", 0.204, 0.2895, 0.8748], ["O", 0.3672, 0.8268, 0.6973], ["O", 0.4257, 0.6715, 0.9071], ["Ti", 0.9656, 0.5477, 0.8823]]}, "structure_after_r2scan": {"lattice_angstrom": [[9.567, 5.524, 0.0], [-9.567, 5.524, 0.0], [0.0, 0.0, 45.692]], "sites_fractional": [["Ga", 0.9988, 0.4996, 0.6135], ["Ga", 0.1739, 0.8372, 0.6141], ["Ga", 0.003, 0.0025, 0.6126], ["Ga", 0.1798, 0.3344, 0.6138], ["Ga", 0.3334, 0.6665, 0.6138], ["Ga", 0.3348, 0.1628, 0.6121], ["Ga", 0.5064, 0.5044, 0.614], ["Ga", 0.6753, 0.8345, 0.6165], ["Ga", 0.5085, 0.0009, 0.6153], ["Ga", 0.6669, 0.3351, 0.6146], ["Ga", 0.8368, 0.668, 0.6126], ["Ga", 0.8398, 0.17, 0.614], ["N", 0.1667, 0.6672, 0.6002], ["N", 0.3421, 0.0007, 0.5994], ["N", 0.1705, 0.1654, 0.5986], ["N", 0.3408, 0.505, 0.5996], ["N", 0.5057, 0.8327, 0.6014], ["N", 0.5002, 0.3334, 0.6001], ["N", 0.6723, 0.6716, 0.5995], ["N", 0.8344, 0.0017, 0.5996], ["N", 0.6728, 0.1713, 0.6007], ["N", 0.8313, 0.4987, 0.599], ["N", 0.0068, 0.8366, 0.6002], ["N", 0.0098, 0.3357, 0.6013], ["Ga", 0.1667, 0.6669, 0.5574], ["Ga", 0.3348, 1.0, 0.5571], ["Ga", 0.167, 0.1665, 0.5566], ["Ga", 0.3347, 0.501, 0.5573], ["Ga", 0.5015, 0.8335, 0.5582], ["Ga", 0.5003, 0.3337, 0.5574], ["Ga", 0.6673, 0.6681, 0.5573], ["Ga", 0.8325, 0.9996, 0.5573], ["Ga", 0.6672, 0.1674, 0.5578], ["Ga", 0.8324, 0.4995, 0.557], ["Ga", 0.0013, 0.834, 0.5573], ["Ga", 0.0015, 0.3335, 0.5578], ["N", 0.0, 0.5, 0.5432], ["N", 0.1667, 0.8333, 0.5432], ["N", 0.0, 0.0, 0.5432], ["N", 0.1667, 0.3333, 0.5432], ["N", 0.3333, 0.6667, 0.5432], ["N", 0.3333, 0.1667, 0.5432], ["N", 0.5, 0.5, 0.5432], ["N", 0.6667, 0.8333, 0.5432], ["N", 0.5, 0.0, 0.5432], ["N", 0.6667, 0.3333, 0.5432], ["N", 0.8333, 0.6667, 0.5432], ["N", 0.8333, 0.1667, 0.5432], ["Ga", 0.0, 0.5, 0.5004], ["Ga", 0.1667, 0.8333, 0.5004], ["Ga", 0.0, 0.0, 0.5004], ["Ga", 0.1667, 0.3333, 0.5004], ["Ga", 0.3333, 0.6667, 0.5004], ["Ga", 0.3333, 0.1667, 0.5004], ["Ga", 0.5, 0.5, 0.5004], ["Ga", 0.6667, 0.8333, 0.5004], ["Ga", 0.5, 0.0, 0.5004], ["Ga", 0.6667, 0.3333, 0.5004], ["Ga", 0.8333, 0.6667, 0.5004], ["Ga", 0.8333, 0.1667, 0.5004], ["N", 0.1667, 0.6667, 0.4864], ["N", 0.3333, 1.0, 0.4864], ["N", 0.1667, 0.1667, 0.4864], ["N", 0.3333, 0.5, 0.4864], ["N", 0.5, 0.8333, 0.4864], ["N", 0.5, 0.3333, 0.4864], ["N", 0.6667, 0.6667, 0.4864], ["N", 0.8333, 1.0, 0.4864], ["N", 0.6667, 0.1667, 0.4864], ["N", 0.8333, 0.5, 0.4864], ["N", 0.0, 0.8333, 0.4864], ["N", 1.0, 0.3333, 0.4864], ["Ga", 0.1667, 0.6667, 0.4435], ["Ga", 0.3333, 1.0, 0.4435], ["Ga", 0.1667, 0.1667, 0.4435], ["Ga", 0.3333, 0.5, 0.4435], ["Ga", 0.5, 0.8333, 0.4435], ["Ga", 0.5, 0.3333, 0.4435], ["Ga", 0.6667, 0.6667, 0.4435], ["Ga", 0.8333, 1.0, 0.4435], ["Ga", 0.6667, 0.1667, 0.4435], ["Ga", 0.8333, 0.5, 0.4435], ["Ga", 0.0, 0.8333, 0.4435], ["Ga", 1.0, 0.3333, 0.4435], ["N", 0.0, 0.5, 0.4295], ["N", 0.1667, 0.8333, 0.4295], ["N", 0.0, 0.0, 0.4295], ["N", 0.1667, 0.3333, 0.4295], ["N", 0.3333, 0.6667, 0.4295], ["N", 0.3333, 0.1667, 0.4295], ["N", 0.5, 0.5, 0.4295], ["N", 0.6667, 0.8333, 0.4295], ["N", 0.5, 0.0, 0.4295], ["N", 0.6667, 0.3333, 0.4295], ["N", 0.8333, 0.6667, 0.4295], ["N", 0.8333, 0.1667, 0.4295], ["Ga", 0.0, 0.5, 0.3867], ["Ga", 0.1667, 0.8333, 0.3867], ["Ga", 0.0, 0.0, 0.3867], ["Ga", 0.1667, 0.3333, 0.3867], ["Ga", 0.3333, 0.6667, 0.3867], ["Ga", 0.3333, 0.1667, 0.3867], ["Ga", 0.5, 0.5, 0.3867], ["Ga", 0.6667, 0.8333, 0.3867], ["Ga", 0.5, 0.0, 0.3867], ["Ga", 0.6667, 0.3333, 0.3867], ["Ga", 0.8333, 0.6667, 0.3867], ["Ga", 0.8333, 0.1667, 0.3867], ["N", 0.1667, 0.6667, 0.3727], ["N", 0.3333, 1.0, 0.3727], ["N", 0.1667, 0.1667, 0.3727], ["N", 0.3333, 0.5, 0.3727], ["N", 0.5, 0.8333, 0.3727], ["N", 0.5, 0.3333, 0.3727], ["N", 0.6667, 0.6667, 0.3727], ["N", 0.8333, 1.0, 0.3727], ["N", 0.6667, 0.1667, 0.3727], ["N", 0.8333, 0.5, 0.3727], ["N", 0.0, 0.8333, 0.3727], ["N", 1.0, 0.3333, 0.3727], ["H", 0.3333, 1.0, 0.3504], ["H", 0.1667, 0.1667, 0.3504], ["H", 0.3333, 0.5, 0.3504], ["H", 0.5, 0.8333, 0.3504], ["H", 0.6667, 0.6667, 0.3504], ["H", 0.6667, 0.1667, 0.3504], ["H", 0.8333, 0.5, 0.3504], ["H", 0.0, 0.8333, 0.3504], ["H", 1.0, 0.3333, 0.3504], ["Ga", 0.996, 0.5028, 0.0024], ["Ga", 0.1603, 0.8338, 0.9998], ["Ga", 0.99, 0.9932, 0.9985], ["Ga", 0.1678, 0.3338, 0.9998], ["Ga", 0.3274, 0.6657, 0.0012], ["Ga", 0.3292, 0.1632, 0.0014], ["Ga", 0.4969, 0.496, 0.0004], ["Ga", 0.6599, 0.8306, 0.001], ["Ga", 0.4969, 0.0006, 0.9989], ["Ga", 0.6631, 0.3295, 0.9998], ["Ga", 0.8249, 0.6612, 0.9995], ["Ga", 0.8281, 0.1616, 0.9992], ["N", 0.1645, 0.67, 0.0153], ["N", 0.3293, 0.9978, 0.0141], ["N", 0.1596, 0.1623, 0.0132], ["N", 0.3318, 0.5003, 0.0144], ["N", 0.4937, 0.8335, 0.0138], ["N", 0.4961, 0.3279, 0.0151], ["N", 0.6614, 0.6643, 0.0141], ["N", 0.829, 0.9992, 0.0148], ["N", 0.6653, 0.1647, 0.0138], ["N", 0.8267, 0.4978, 0.0149], ["N", 0.9916, 0.8281, 0.0137], ["N", 0.9978, 0.3316, 0.0119], ["Ga", 0.167, 0.6681, 0.0574], ["Ga", 0.3331, 0.9996, 0.0568], ["Ga", 0.1652, 0.1656, 0.0564], ["Ga", 0.3337, 0.5003, 0.057], ["Ga", 0.4992, 0.8339, 0.0567], ["Ga", 0.5, 0.3326, 0.0571], ["Ga", 0.6664, 0.6664, 0.0568], ["Ga", 0.8333, 0.0002, 0.0569], ["Ga", 0.6666, 0.1665, 0.0566], ["Ga", 0.8318, 0.5, 0.0571], ["Ga", 0.9986, 0.8324, 0.0565], ["Ga", 0.9996, 0.3325, 0.0563], ["N", 0.0, 0.5, 0.0708], ["N", 0.1667, 0.8333, 0.0708], ["N", 0.0, 0.0, 0.0708], ["N", 0.1667, 0.3333, 0.0708], ["N", 0.3333, 0.6667, 0.0708], ["N", 0.3333, 0.1667, 0.0708], ["N", 0.5, 0.5, 0.0708], ["N", 0.6667, 0.8333, 0.0708], ["N", 0.5, 0.0, 0.0708], ["N", 0.6667, 0.3333, 0.0708], ["N", 0.8333, 0.6667, 0.0708], ["N", 0.8333, 0.1667, 0.0708], ["Ga", 0.0, 0.5, 0.1137], ["Ga", 0.1667, 0.8333, 0.1137], ["Ga", 0.0, 0.0, 0.1137], ["Ga", 0.1667, 0.3333, 0.1137], ["Ga", 0.3333, 0.6667, 0.1137], ["Ga", 0.3333, 0.1667, 0.1137], ["Ga", 0.5, 0.5, 0.1137], ["Ga", 0.6667, 0.8333, 0.1137], ["Ga", 0.5, 0.0, 0.1137], ["Ga", 0.6667, 0.3333, 0.1137], ["Ga", 0.8333, 0.6667, 0.1137], ["Ga", 0.8333, 0.1667, 0.1137], ["N", 0.1667, 0.6667, 0.1277], ["N", 0.3333, 1.0, 0.1277], ["N", 0.1667, 0.1667, 0.1277], ["N", 0.3333, 0.5, 0.1277], ["N", 0.5, 0.8333, 0.1277], ["N", 0.5, 0.3333, 0.1277], ["N", 0.6667, 0.6667, 0.1277], ["N", 0.8333, 1.0, 0.1277], ["N", 0.6667, 0.1667, 0.1277], ["N", 0.8333, 0.5, 0.1277], ["N", 0.0, 0.8333, 0.1277], ["N", 1.0, 0.3333, 0.1277], ["Ga", 0.1667, 0.6667, 0.1705], ["Ga", 0.3333, 1.0, 0.1705], ["Ga", 0.1667, 0.1667, 0.1705], ["Ga", 0.3333, 0.5, 0.1705], ["Ga", 0.5, 0.8333, 0.1705], ["Ga", 0.5, 0.3333, 0.1705], ["Ga", 0.6667, 0.6667, 0.1705], ["Ga", 0.8333, 1.0, 0.1705], ["Ga", 0.6667, 0.1667, 0.1705], ["Ga", 0.8333, 0.5, 0.1705], ["Ga", 0.0, 0.8333, 0.1705], ["Ga", 1.0, 0.3333, 0.1705], ["N", 0.0, 0.5, 0.1845], ["N", 0.1667, 0.8333, 0.1845], ["N", 0.0, 0.0, 0.1845], ["N", 0.1667, 0.3333, 0.1845], ["N", 0.3333, 0.6667, 0.1845], ["N", 0.3333, 0.1667, 0.1845], ["N", 0.5, 0.5, 0.1845], ["N", 0.6667, 0.8333, 0.1845], ["N", 0.5, 0.0, 0.1845], ["N", 0.6667, 0.3333, 0.1845], ["N", 0.8333, 0.6667, 0.1845], ["N", 0.8333, 0.1667, 0.1845], ["Ga", 0.0, 0.5, 0.2274], ["Ga", 0.1667, 0.8333, 0.2274], ["Ga", 0.0, 0.0, 0.2274], ["Ga", 0.1667, 0.3333, 0.2274], ["Ga", 0.3333, 0.6667, 0.2274], ["Ga", 0.3333, 0.1667, 0.2274], ["Ga", 0.5, 0.5, 0.2274], ["Ga", 0.6667, 0.8333, 0.2274], ["Ga", 0.5, 0.0, 0.2274], ["Ga", 0.6667, 0.3333, 0.2274], ["Ga", 0.8333, 0.6667, 0.2274], ["Ga", 0.8333, 0.1667, 0.2274], ["N", 0.1667, 0.6667, 0.2414], ["N", 0.3333, 1.0, 0.2414], ["N", 0.1667, 0.1667, 0.2414], ["N", 0.3333, 0.5, 0.2414], ["N", 0.5, 0.8333, 0.2414], ["N", 0.5, 0.3333, 0.2414], ["N", 0.6667, 0.6667, 0.2414], ["N", 0.8333, 1.0, 0.2414], ["N", 0.6667, 0.1667, 0.2414], ["N", 0.8333, 0.5, 0.2414], ["N", 0.0, 0.8333, 0.2414], ["N", 1.0, 0.3333, 0.2414], ["H", 0.3333, 1.0, 0.2637], ["H", 0.1667, 0.1667, 0.2637], ["H", 0.3333, 0.5, 0.2637], ["H", 0.5, 0.8333, 0.2637], ["H", 0.6667, 0.6667, 0.2637], ["H", 0.6667, 0.1667, 0.2637], ["H", 0.8333, 0.5, 0.2637], ["H", 0.0, 0.8333, 0.2637], ["H", 1.0, 0.3333, 0.2637], ["Si", 0.6583, 0.4835, 0.9468], ["Si", 0.0486, 0.9399, 0.8687], ["O", 0.6417, 0.2316, 0.8556], ["O", 0.2229, 0.8689, 0.6536], ["O", 0.8437, 0.3668, 0.9044], ["N", 0.5799, 0.5204, 0.7652], ["N", 0.4115, 0.9532, 0.8613], ["O", 0.2552, 0.3381, 0.6498], ["O", 0.6582, 0.8488, 0.9616], ["O", 0.6512, 0.3371, 0.7509], ["Ti", 0.535, 0.7896, 0.8225], ["Ti", 0.994, 0.837, 0.9374], ["O", 0.8755, 0.9269, 0.7097], ["Ti", 0.8891, 0.2515, 0.8802], ["N", 0.2391, 0.8573, 0.7936], ["O", 0.0566, 0.0784, 0.7482], ["Ti", 0.1327, 0.6673, 0.9398], ["O", 0.2319, 0.4183, 0.8513], ["O", 0.6406, 0.3256, 0.656], ["O", 0.5653, 0.7721, 0.7713], ["O", 0.3933, 0.2135, 0.7599], ["Si", 0.4859, 0.3315, 0.8979], ["O", 0.0536, 0.6224, 0.8177], ["N", 0.9418, 0.9576, 0.9581], ["O", 0.0437, 0.3854, 0.7457], ["O", 0.5755, 0.341, 0.8061], ["N", 0.3328, 0.7012, 0.8152], ["Ti", 0.749, 0.539, 0.7397], ["N", 0.6302, 0.9681, 0.8098], ["O", 0.0432, 0.2494, 0.8952], ["N", 0.4969, 0.0419, 0.9578], ["Ti", 0.9108, 0.5867, 0.6773], ["O", 0.8568, 0.6791, 0.6524], ["O", 0.4863, 0.9589, 0.7564], ["O", 0.1778, 0.7256, 0.7476], ["N", 0.7073, 0.8511, 0.6594], ["O", 0.6568, 0.096, 0.899], ["Si", 0.5371, 0.1025, 0.8775], ["N", 0.3209, 0.6083, 0.7546], ["N", 0.6775, 0.3434, 0.958], ["O", 0.3166, 0.8474, 0.9172], ["Ti", 0.8621, 0.0226, 0.675], ["O", 0.9854, 0.4087, 0.8583], ["O", 0.5681, 0.5254, 0.6522], ["N", 0.8314, 0.5445, 0.8557], ["O", 0.834, 0.1648, 0.6551], ["Ti", 0.1797, 0.5498, 0.838], ["O", 0.436, 0.334, 0.6908], ["O", 0.1072, 0.6584, 0.6911], ["Ti", 0.382, 0.7885, 0.885], ["O", 0.7754, 0.1754, 0.7633], ["O", 0.5311, 0.1397, 0.7043], ["N", 0.3372, 0.3318, 0.9102], ["Ti", 0.364, 0.993, 0.675], ["N", 0.7169, 0.5269, 0.6979], ["O", 0.8818, 0.884, 0.8636], ["Ti", 0.3429, 0.0066, 0.9362], ["O", 0.0733, 0.938, 0.9047], ["Ti", 0.0402, 0.7108, 0.7772], ["Si", 0.3416, 0.3195, 0.9476], ["Si", 0.9466, 0.6776, 0.8329], ["O", 0.1436, 0.5289, 0.9166], ["O", 0.4965, 0.3631, 0.8631], ["Si", 0.2898, 0.2486, 0.6717], ["O", 0.9975, 0.6705, 0.9142], ["O", 0.2962, 0.6535, 0.9609], ["N", 0.4982, 0.4607, 0.9596], ["Ti", 0.2237, 0.181, 0.734], ["O", 0.6358, 0.6959, 0.8205], ["N", 0.2726, 0.0006, 0.7174], ["Ti", 0.7534, 0.9323, 0.8739], ["Ti", 0.5594, 0.8594, 0.6845], ["N", 0.4748, 0.169, 0.9062], ["O", 0.3256, 0.1393, 0.6538], ["O", 0.7925, 0.6369, 0.9575], ["N", 0.1544, 0.857, 0.9576], ["N", 0.5709, 0.7061, 0.7071], ["Ti", 0.6484, 0.388, 0.8423], ["Si", 0.539, 0.3522, 0.7721], ["O", 0.2753, 0.3663, 0.7398], ["Ti", 0.8613, 0.3457, 0.744], ["Si", 0.9205, 0.9107, 0.7444], ["Ti", 0.6945, 0.1657, 0.6819], ["O", 0.9941, 0.0307, 0.6517], ["O", 0.2213, 0.3544, 0.9595], ["Ti", 0.6794, 0.9889, 0.7726], ["O", 0.7807, 0.7279, 0.7418], ["N", 0.9098, 0.5452, 0.7535], ["Si", 0.2509, 0.6543, 0.6847], ["O", 0.7906, 0.9589, 0.9124], ["O", 0.1699, 0.172, 0.6962], ["Ti", 0.6544, 0.1842, 0.9372], ["N", 0.6953, 0.0195, 0.7012], ["O", 0.3174, 0.1678, 0.9593], ["N", 0.5272, 0.0082, 0.657], ["N", 0.8802, 0.704, 0.8014], ["Ti", 0.1242, 0.8075, 0.7185], ["O", 0.319, 0.6567, 0.6536], ["O", 0.0317, 0.8482, 0.7522], ["O", 0.9518, 0.4895, 0.6518], ["Ti", 0.4411, 0.0842, 0.738], ["Ti", 0.7386, 0.7283, 0.6923], ["Ti", 0.2975, 0.5384, 0.9312], ["Si", 0.7993, 0.9732, 0.9475], ["Ti", 0.7297, 0.7207, 0.7872], ["O", 0.0086, 0.5511, 0.9642], ["Ti", 0.3408, 0.7809, 0.7732], ["O", 0.6307, 0.4616, 0.9116], ["O", 0.8282, 0.9221, 0.7725], ["O", 0.2258, 0.5142, 0.7014], ["Ti", 0.252, 0.8334, 0.8335], ["Ti", 0.4946, 0.6257, 0.7455], ["O", 0.825, 0.0999, 0.8567], ["Si", 0.2041, 0.4654, 0.7356], ["O", 0.8194, 0.3242, 0.7058], ["O", 0.7995, 0.1245, 0.9571], ["N", 0.2091, 0.6719, 0.8674], ["O", 0.1493, 0.1063, 0.8606], ["Si", 0.5873, 0.4212, 0.6739], ["O", 0.5639, 0.8187, 0.8645], ["O", 0.9574, 0.7534, 0.701], ["N", 0.0768, 0.8254, 0.8495], ["Ti", 0.197, 0.2777, 0.8763], ["O", 0.3669, 0.8121, 0.6977], ["O", 0.4202, 0.6609, 0.9076], ["Ti", 0.9503, 0.53, 0.8849]]}, "definitions": "The barrier for holes is the channel's valence edge less the insulator's, and that for electrons is the insulator's conduction edge less the channel's. By our own rule, the glass's valence edge passes over one filled level for every 20 anions, which in oxides usually puts it 0.2 to 0.7 eV under the highest, and with nitrogen can put it further. Its conduction edge passes over up to as many empty levels that are spread over fewer than ten atoms.", "run_times": ["r²SCAN and HSE06 on the channel's crystal (4 atoms): 11 s on 16 vCPUs (Intel Xeon).", "melt, quench and vibrations of the glass with PET-MAD, 6 runs (110 atoms): 1,357 to 1,511 s each on 4 vCPUs (Intel Xeon).", "r²SCAN relaxation of the glass in the DFT code, 6 runs (110 atoms): 198 to 431 s each on 16 vCPUs (AMD EPYC, Intel Xeon).", "levels of the glass in the DFT code, once with HSE06 and twice with dielectric-dependent PBE0, 6 runs (110 atoms): 346 to 658 s each on 16 vCPUs (AMD EPYC, Intel Xeon).", "melt and quench of the insulator on the channel with PET-MAD, 10 runs (294 atoms): 707 to 3,909 s each on 16 vCPUs (AMD EPYC, Intel Xeon).", "r²SCAN relaxation of the stack in the DFT code, 10 runs (384 atoms): 303 to 1,377 s each on 16 vCPUs (AMD EPYC, Intel Xeon)."]}